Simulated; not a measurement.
{"formula": "HoH3", "space_group": "P-3c1", "property": "relaxed structure and formation energy", "method": {"name": "r²SCAN", "program": "our DFT code", "known_error": "On compounds of trivalent lanthanides with 4f in the core in our tests, it missed measured volumes by 1.5% and five formation enthalpies by 0.1 eV per atom on average. Its competing phases and elements may have used one too. Put on one zero, their energies agreed within 0.13 meV per atom in nine of ten, but about one magnetic run in fifty ended in another state."}, "notes": ["A learned potential took the relaxation's first steps, and DFT finished it. No distortion of lower symmetry was looked for, except any that an order of spins or orbitals brings, so the crystal may be unstable against one.", "The hull is built from a list of measured and predicted phases of these elements, in the same method. Most of those were relaxed by a learned potential and then loosely by DFT, which in a few left the potential's cell as it was.", "The formation energy leaves out zero-point energy, which matters with so much hydrogen.", "A label such as H1 counts that element's sites, in the structure's order.", "Ho is calculated as trivalent, with its 4f electrons held in the core, so their moment and levels are left out. Its PAW file is pslibrary's, regenerated with an added f projector that was set by agreement with VASP."], "caution": "Some of these results are doubtful; see the notes after them.", "structure": {"cell": {"a": 6.264, "c": 6.54}, "sites": [["Ho", "6f", 0.3373, 0, 0.25], ["H", "2a", 0, 0, 0.25], ["H", "4d", "1/3", "2/3", 0.1877], ["H", "12g", 0.0317, 0.3526, 0.9092]], "relaxed_in": "r²SCAN", "before_relaxation": {"source": "a measured one, of the deuterated compound, from the Crystallography Open Database", "space_group": "P-3c1", "cell": {"a": 6.308, "c": 6.56}, "sites": [["Ho", "6f", 0.3333, 0, 0.25], ["H", "2a", 0, 0, 0.25], ["H", "4d", "1/3", "2/3", 0.167], ["H", "12g", 0.028, 0.356, 0.904]]}}, "values": {"formation_energy_eV_per_atom": -0.723, "energy_above_hull_meV_per_atom": 0, "band_gap_eV": 0.0, "states_at_fermi_level_per_eV_per_atom": 0.006, "unenhanced_sommerfeld_coefficient_mJ_per_K2_per_mol_of_atoms": 0.013, "density_g_per_cm3": 7.53, "volume_Å3_per_atom": 9.26, "magnetic_order_without_4f_moments": "none", "dimensions_of_bonding": 3, "is_polar": false, "nearest_neighbours_Å": {"Ho–H": 2.11, "H–H": 2.11}, "neighbours": {"Ho": "11 H at 2.11 to 2.49 Å and 6 Ho (4 at 3.59 and 2 at 3.66 Å)", "H1": "3 Ho at 2.11 Å", "H2": "3 Ho at 2.12 Å", "H3": "1 H at 2.11 Å and 4 Ho at 2.22 to 2.49 Å"}, "lowest_mixture_of_other_formulas": [{"formula": "Ho2H5", "space_group": "I4_1/amd", "share_of_atoms": 0.875, "formation_energy_eV_per_atom": -0.739, "structure_is_by_analogy": true}, {"formula": "H2", "share_of_atoms": 0.125}], "energy_above_that_mixture_meV_per_atom": -77}, "measured": ["Measured at an unlisted temperature: a = 6.308 Å and c = 6.560 Å (Journal de Physique (Paris) 25, 454, 1964; COD 1528716). That crystal had deuterium in place of hydrogen. The relaxed volume is 1.7% smaller. In the measured cell, the relaxed fractional coordinates put every atom but H within 0.03 Å of its measured place, and every H within 0.14 Å.", "Measured: density 7.4 g/cm³ (hexagonal).", "Measured: volume 9.42 Å³/atom (diffraction)."], "notes_on_the_results": {"notes": ["The states at the Fermi level are averaged over about 0.1 eV. The mesh of k-points doesn't resolve so few, so they and the Sommerfeld coefficient are only rough.", "The formation energy is relative to hcp Ho (with weak ferromagnetic 5d moments in r²SCAN; another order or stacking of that metal may lie slightly lower) and H₂ molecules.", "Another structure of this formula, one built by analogy with a form of YH₃, in space group P6_3cm, lies 1 meV per atom below the crystal, which counts as a tie, and has nearly the same volume.", "The relaxed crystal is itself among the listed phases, one from the Materials Project, and the Materials Project or the COD lists a sample in its space group.", "Formation energies here have false steps from one lanthanide to the next. The energy above the hull mostly cancels these steps. These calculations overstate the lanthanides' contraction. In our r²SCAN tests against measured cells, insulators' volumes were typically 2% too large with Pr or Nd and 1 to 2% too small with Dy to Tm, against 0.5% too large with Y, La or Lu.", "No moments survive from a start with parallel spins.", "Any gap is under 0.05 eV, as the valence and conduction bands touch or nearly do.", "Its bands, in r²SCAN, touch or overlap only slightly, and that functional can close a real gap."]}, "run_times": {"relaxation_and_ground_state": ["The learned potential PET-OMat, first guess at the structure, which DFT may not use (24 atoms): 10 s on 4 vCPUs (AMD EPYC).", "Our DFT code, r²SCAN single point, 2 runs (24 atoms): 11 s (4×4×4 k-mesh, spin-polarised) and 11 s (180 k-points, light settings) on 4 vCPUs (AMD EPYC).", "Our DFT code, r²SCAN single point, 2 runs (24 atoms): 5 s (180 k-points, spin-polarised, light settings) and 8 s (486 k-points) on 16 vCPUs (AMD EPYC).", "Our DFT code, r²SCAN relaxation, 2 runs (24 atoms): 6 s (180 k-points, 2 steps) and 9 s (5×5×5 k-mesh, 6 steps) on 16 vCPUs.", "Our DFT code, r²SCAN single point with band energies, 4 runs (24 atoms, 243 k-points): from 6 s (bands at 9 k-points) to 13 s (bands at 395 k-points) on 16 vCPUs (AMD EPYC), summing to 35 s.", "Together these used 19 vCPU-minutes."]}}